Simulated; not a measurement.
{"formula": "RhPd5Pt4", "space_group": "C2/m", "property": "plasma frequency and Fermi velocity", "method": {"name": "r²SCAN", "program": "The DFT code and BoltzTraP2 26.3.1", "known_error": "In our tests on 28 metals, its plasma frequencies missed the measured ones by 13% in the median and were mostly too high, most of all in the magnets Fe and FeSn, at 1.7 and 2.6 times the measured."}, "notes": ["BoltzTraP2 interpolated the bands from 7818 irreducible k-points. The sums over the Fermi surface are at 300 K, without spin–orbit coupling. The plasma frequency is Drude's, unscreened. All electrons are taken to have one mean free path λ, which isn't calculated. Correlations that make electrons heavier are left out.", "These are the figures of the magnetic order that is given, and can change much with that order.", "The remaining notes are on the crystal's structure and ground state.", "The magnetic orders were compared without spin–orbit coupling, which is strong on Rh, and can change which is lowest.", "r²SCAN can give a metal moments that are too large, or that the real one lacks, and can choose the wrong order."], "caution": "Some of these results are doubtful; see the notes after them.", "values": {"plasma_frequency_eV": 5.5, "rms_fermi_velocity_1e5_m_per_s": 3.5, "resistivity_times_mean_free_path_1e-16_ohm_m2": 6.85, "lowest_plasma_frequency_eV": 4.87, "highest_plasma_frequency_eV": 6.29, "resistivity_times_mean_free_path_along_best_axis_1e-16_ohm_m2": 5.2, "resistivity_times_mean_free_path_along_worst_axis_1e-16_ohm_m2": 8.32, "spin_polarisation_of_current_percent": 5}, "structure": {"cell": {"a": 14.367, "b": 2.757, "c": 7.865, "beta": 105.55}, "sites": [["Rh", "2a", 0, 0, 0], ["Pd", "2c", 0, 0, 0.5], ["Pd", "4i", 0.1985, 0, 0.5991], ["Pd", "4i", 0.4017, 0, 0.1976], ["Pt", "4i", 0.2004, 0, 0.0995], ["Pt", "4i", 0.4002, 0, 0.704]], "relaxed_in": "r²SCAN", "starting_structure": "a calculated one from the Alexandria database"}, "ground_state": {"method": "r²SCAN", "program": "dft", "energy_above_hull_meV_per_atom": 10, "magnetic_order": "ferromagnetic"}, "notes_on_the_results": {"notes": ["The plasma frequency is 6.29 eV along b, 5.25 along [10−1] and 4.87 at 25° from the normal to the ab plane, with a root mean square of 5.50.", "The resistivity times λ is 5.20 × 10⁻¹⁶ Ω m² along b, 7.99 at 5° from [10−1] and 8.32 at 29° from [101], with a harmonic mean of 6.85.", "The mean plasma frequency is 3.99 eV for the majority spin and 3.79 eV for the minority spin, which add in squares. In these sums the two spins have 0.58 and 0.84 states per eV and atom, with root-mean-square velocities of 3.96 and 3.13 × 10⁵ m/s. With one relaxation time, the current's spin polarisation is 5%, in favour of the majority spin.", "These figures aren't quite converged: between the two densest k-meshes that were used, the lowest, the middle and the highest plasma frequency differ by 0.19, 0.22 and 0.10 eV, and their root mean square by 3%."]}, "run_times": {"this_property": ["r²SCAN single point with band energies, 38 runs (10 atoms, 648 k-points, spin-polarised): from 24 s (bands at 335 k-points) to 58 s (bands at 320 k-points) on 16 vCPUs (AMD EPYC), summing to 29 min.", "BoltzTraP2, band interpolation and Boltzmann transport, 4 runs (10 atoms): from 15 s (35 bands, 138 irreducible k-points) to 71 s (37 bands, 2,770 irreducible k-points) on 4 vCPUs (AMD EPYC), summing to 2.4 min.", "BoltzTraP2, band interpolation and Boltzmann transport (10 atoms, 37 bands, 7,818 irreducible k-points): 3.3 min on 32 vCPUs (AMD EPYC).", "Together these used 9.7 vCPU-hours."]}}